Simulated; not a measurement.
{"formula": "SnBrCl", "space_group": "Pnma", "property": "electronic permittivity and Born charges", "method": {"name": "HSE06 perturbation theory, with the ions held, on the structure from r²SCAN+rVV10", "program": "dft", "known_error": "In our tests of HSE06 on 19 crystals without moments, the electronic permittivity was typically 2% from the measured one, and at worst 35% too low."}, "notes": ["The indices and the reflectance, at normal incidence, hold well below the gap and above the vibrations, and the polarisability is by Clausius and Mossotti's relation. A single permittivity is a mean over directions, and the single index and the reflectance follow from the mean electronic permittivity. The principal indices are listed lowest first, and the birefringence is their spread.", "Tensors have x along a and y in the plane of a and b, and a Born tensor is that of the atom at its site's listed position, with a row for each direction of the field.", "The structure's stability wasn't tested in HSE06.", "The values leave out spin–orbit coupling.", "The remaining notes are on the crystal's structure and ground state.", "The gap of a halide in r²SCAN+rVV10 is typically 25 to 35% too narrow, by our tests."], "values": {"electronic_permittivity": 5.02, "refractive_index": 2.24, "principal_refractive_indices": [2.15, 2.182, 2.383], "birefringence": 0.234, "reflectance_below_the_gap": 0.147, "electronic_polarisability_Å3_per_formula_unit": 11.6, "electronic_permittivity_tensor": [[4.62, 0, 0], [0, 5.68, 0], [0, 0, 4.76]], "born_charges_e": [{"site": "Sn", "mean": 3.51, "tensor": [[2.93, 0, 0.31], [0, 4.27, 0], [0.84, 0, 3.33]]}, {"site": "Br", "mean": -1.68, "tensor": [[-1.25, 0, 0.55], [0, -2.67, 0], [0.58, 0, -1.12]]}, {"site": "Cl", "mean": -1.83, "tensor": [[-1.68, 0, 0.1], [0, -1.59, 0], [0.6, 0, -2.21]]}]}, "structure": {"cell": {"a": 8.3, "b": 4.18, "c": 9.817}, "sites": [["Sn", "4c", 0.1406, 0.25, 0.162], ["Br", "4c", -0.0038, 0.25, 0.6736], ["Cl", "4c", 0.3489, 0.25, 0.445]], "relaxed_in": "r²SCAN+rVV10", "starting_structure": "a calculated one from the Materials Cloud three-dimensional crystals database, as copied in the data set Massive Atomic Diversity"}, "ground_state": {"method": "r²SCAN+rVV10", "program": "dft", "energy_above_hull_meV_per_atom": 0, "magnetic_order": "none"}, "run_times": {"this_property": ["HSE06 single point (12 atoms, 16 k-points): 13 s on 16 vCPUs (AMD EPYC).", "HSE06 DFPT permittivity and Born charges with their ground state (12 atoms, 16 k-points, further k-points of its own for the field's response): 72 s on 16 vCPUs (AMD EPYC).", "Together these used 23 vCPU-minutes."]}}